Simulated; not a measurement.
{"material": "TiAl on BeTe(001)", "family": "semiconductors under one contact", "design": {"semiconductor": "BeTe", "face": "(001)", "contact": "TiAl"}, "name": "TiAl on BeTe(001)", "semiconductor": "BeTe", "semiconductor_face": "(001)", "contact": "TiAl", "contact_structure": "L1₀", "contact_space_group": "P4/mmm", "spin": "none, so any magnetic order is left out", "terminating_element": null, "segregated_element": null, "method": "Periodic cells of alternating semiconductor and contact, each with two interfaces and its own orientation of the contact, which takes the strain. The learned potential PET-MAD chose each cell's endings and arrangement. Our DFT code then relaxed all but the semiconductor's middle in r²SCAN (PAW, 480 eV). A barrier joins r²SCAN's Fermi level to the bulk's HSE06 band edges through the electrostatic potential in that middle, with spin–orbit coupling in the valence edge. It and the interface energy are means of the cell's two interfaces. The interface energy is against the bulk semiconductor and the strained contact, whose strain energy is the learned potential's, at the chemical potentials given, which are in the middle of any range that is left free, and against the pure element for any added atoms. That with no reservoir has each cell at the potentials that favour it least, of those that the two crystals allow. A relaxation has settled once its forces are under 0.12 eV/Å and the next step promises under 0.03 eV, or once they are under 0.35 eV/Å and two steps have gained under 0.03 eV.", "check_against_measurements": {"summary": "The calculated electron barriers were compared with 84 published values, for cleanly laid metals and a few silicides on 16 semiconductors, and their difference between two semiconductors under one contact was 0.42 eV off (root mean square), or 0.38 eV without two partly finished cases. Diamond, SiC, GaN and ZnO were then set aside, as their barriers had been 0.6 to 1.2 eV off in separate checks of changing the contact, and on the other eleven it was 0.30 eV off, against 0.58 eV for predicting none, with barriers that were 0.16 eV too low on average, and nearly 0.4 eV on ZnS, ZnTe and CdTe. The difference between two contacts on one III–V crystal was worse than predicting none, and so was that between two nitrides or other such compounds on Si or Ge. On Ge, counting a later comparison, six of the seven contacts that were calculated under 0.35 eV measure 0.49 to 0.60. The ordered alloys, InAs, GaSb, AlSb, AlP, BP, BAs, BeTe, CdSe, the polar faces of CdS, compound contacts on any of these but Si and Ge, hole barriers, interface energies and the effect of changing the face are unchecked.", "properties": {"electron barrier": {"bar": "missed, with an error in a change of 0.42 eV, against a bar of 0.40 and 1.50 for predicting no change, once two partly finished cases are counted", "least_change_taken_as_resolved": "0.45 eV"}}, "failed": {"a barrier's change between two contacts on one III–V crystal": "an error in a change of 0.22 eV, against a bar of 0.40 and 0.17 for predicting no change", "a barrier's change between two nitrides or other such compounds on Si or Ge": "an error in a change of 0.36 eV, against a bar of 0.40 and 0.26 for predicting no change"}}, "notes": ["every interface is clean and at 0 K; the search lets the outer 3 to 4 Å of each crystal mix, which for a reactive metal can take up most or all of the contact, as that may be only 11 Å thick", "the search is short and can miss the lowest arrangement, and the barriers have no image lowering or band bending", "the k-mesh is shifted to leave out the zone's centre, so states at a band's very edge aren't sampled; a negative barrier means that the Fermi level lies in the band, and its size is rough", "VASP supplied the band edges' small steps from the k-mesh to the true extrema, and the spin–orbit shift"], "caution": "Some of these results are doubtful; see the notes after them.", "electron_barrier_eV": 1.55, "hole_barrier_eV": 0.86, "hse06_band_gap_eV": 2.41, "interface_energy_J_per_m2": 0.72, "interface_energy_with_no_reservoir_J_per_m2": 1.31, "values_are": "means over the cells", "cells_without_a_result": 0, "barrier_standard_error_eV": 0.26, "barrier_standard_error_is": "from the difference between a cell's two interfaces", "chemical_potentials_against_the_elements_eV": {"Be": -0.47, "Te": -0.47, "Ti": -0.45, "Al": -0.45}, "cells": [{"contact_face": "(100)", "contact_strains_percent": [0.7, -1.5], "area_angstrom2": 64.1, "formula": "Al28Be32Te36Ti28", "electron_barrier_eV": 1.44, "hole_barrier_eV": 0.97, "interface_energy_J_per_m2": 0.67, "rough_electron_barriers_at_the_semiconductors_upper_and_lower_faces_from_the_field_in_its_middle_eV": [1.68, 1.2], "k_mesh": [4, 4, 1], "largest_force_eV_per_angstrom": 0.03, "relaxation_settled": true, "thickest_mixed_layer_angstrom": 0.0, "contact_atoms": 56, "contact_atoms_over_3.6_angstrom_from_the_semiconductors": 40, "structure_from_the_learned_potential": {"lattice_angstrom": [[8.005, 0.0, 0.0], [0.0, 8.005, 0.0], [-2.018, 2.009, 39.178]], "species": ["Al", "Al", "Al", "Al", "Ti", "Ti", "Ti", "Ti", "Al", "Al", "Al", "Al", "Ti", "Ti", "Ti", "Ti", "Te", "Te", "Te", "Te", "Be", "Be", "Be", "Be", "Te", "Te", "Te", "Te", "Be", "Be", "Be", "Be", "Te", "Te", "Te", "Te", "Be", "Be", "Be", "Be", "Te", "Te", "Te", "Te", "Be", "Be", "Be", "Be", "Te", "Te", "Te", "Te", "Be", "Be", "Be", "Be", "Te", "Te", "Te", "Te", "Be", "Be", "Be", "Be", "Te", "Te", "Te", "Te", "Be", "Be", "Be", "Be", "Te", "Te", "Te", "Te", "Be", "Be", "Be", "Be", "Te", "Te", "Te", "Te", "Ti", "Ti", "Ti", "Ti", "Al", "Al", "Al", "Al", "Al", "Al", "Al", "Al", "Ti", "Ti", "Ti", "Ti", "Al", "Al", "Al", "Al", "Ti", "Ti", "Ti", "Ti", "Al", "Al", "Al", "Al", "Ti", "Ti", "Ti", "Ti", "Al", "Al", "Al", "Al", "Ti", "Ti", "Ti", "Ti"], "cartesian_positions_angstrom": [[4.011, 6.002, -15.529], [8.013, 2.0, -15.529], [8.013, 6.002, -15.529], [4.011, 2.0, -15.529], [6.014, 4.003, -15.509], [2.012, 8.005, -15.509], [2.012, 4.003, -15.509], [6.014, 8.005, -15.509], [6.012, 6.004, -13.694], [2.01, 6.004, -13.694], [2.01, 2.002, -13.694], [6.012, 2.002, -13.694], [8.016, 4.003, -13.452], [4.014, 4.003, -13.452], [8.016, 8.005, -13.452], [4.014, 8.005, -13.452], [8.008, 6.004, -11.352], [4.006, 6.004, -11.352], [4.005, 2.002, -11.352], [8.009, 2.001, -11.352], [2.005, 6.004, -9.881], [6.007, 2.002, -9.882], [6.007, 6.004, -9.88], [2.005, 2.001, -9.879], [6.007, 0.001, -8.5], [2.005, 4.003, -8.5], [6.006, 4.001, -8.5], [2.004, 8.002, -8.498], [8.007, 4.003, -7.068], [4.005, 0.001, -7.068], [8.006, 0.001, -7.067], [4.005, 4.003, -7.067], [4.003, 6.004, -5.67], [4.004, 2.0, -5.67], [0.002, 6.002, -5.67], [0.001, 2.002, -5.67], [6.004, 2.001, -4.245], [6.004, 6.004, -4.245], [2.001, 2.001, -4.245], [2.001, 6.004, -4.245], [6.004, 4.002, -2.83], [6.004, 8.005, -2.83], [2.001, 4.002, -2.83], [2.001, 8.005, -2.83], [0.0, 0.0, -1.415], [0.0, 4.002, -1.415], [4.002, 0.0, -1.415], [4.002, 4.002, -1.415], [0.0, 2.001, 0.0], [0.0, 6.004, 0.0], [4.002, 2.001, 0.0], [4.002, 6.004, 0.0], [2.001, 6.004, 1.415], [2.001, 2.001, 1.415], [6.004, 6.004, 1.415], [6.004, 2.001, 1.415], [2.001, 8.005, 2.83], [2.001, 4.002, 2.83], [6.004, 8.005, 2.83], [6.004, 4.002, 2.83], [4.002, 4.002, 4.245], [4.002, 0.0, 4.245], [8.005, 4.002, 4.245], [8.005, 0.0, 4.245], [4.003, 6.003, 5.663], [4.0, 1.999, 5.663], [-0.003, 6.002, 5.663], [-0.001, 2.0, 5.663], [1.999, 6.003, 7.07], [6.001, 6.003, 7.073], [1.999, 2.002, 7.072], [6.001, 2.002, 7.072], [2.0, 8.002, 8.494], [6.0, 8.004, 8.496], [6.002, 4.001, 8.497], [1.998, 4.002, 8.496], [-0.002, -0.001, 9.894], [3.999, 4.001, 9.894], [8.002, 4.001, 9.896], [3.999, -0.001, 9.896], [7.997, 6.001, 11.352], [3.995, 1.998, 11.352], [3.995, 6.0, 11.352], [7.997, 1.998, 11.352], [1.992, 2.005, 13.495], [5.994, 6.008, 13.495], [1.991, 6.008, 13.495], [5.994, 2.005, 13.495], [3.992, 0.005, 13.787], [7.994, 4.007, 13.787], [7.994, 0.005, 13.787], [3.992, 4.007, 13.787], [1.992, 0.006, 15.626], [5.994, 4.008, 15.626], [5.994, 0.006, 15.626], [1.992, 4.008, 15.626], [7.996, 6.009, 15.684], [3.994, 2.007, 15.685], [7.996, 2.007, 15.685], [3.994, 6.009, 15.685], [3.994, 0.005, 17.653], [3.994, 4.008, 17.653], [7.996, 0.005, 17.653], [7.996, 4.008, 17.653], [1.993, 2.007, 17.684], [1.993, 6.01, 17.684], [5.996, 2.007, 17.684], [5.995, 6.01, 17.684], [1.993, 0.006, 19.667], [1.993, 4.008, 19.667], [5.996, 0.006, 19.667], [5.996, 4.008, 19.667], [7.998, 2.008, 19.665], [7.998, 6.011, 19.665], [3.996, 2.008, 19.665], [3.996, 6.011, 19.665], [7.997, 0.007, 21.668], [7.997, 4.009, 21.668], [3.995, 0.007, 21.668], [3.995, 4.009, 21.668], [5.997, 2.009, 21.648], [5.997, 6.011, 21.648], [1.995, 2.009, 21.648], [1.995, 6.011, 21.648]]}, "structure_relaxed_in_r2scan": {"lattice_angstrom": [[8.005, 0.0, 0.0], [0.0, 8.005, 0.0], [-2.019, 2.01, 39.14]], "species": ["Al", "Al", "Al", "Al", "Ti", "Ti", "Ti", "Ti", "Al", "Al", "Al", "Al", "Ti", "Ti", "Ti", "Ti", "Te", "Te", "Te", "Te", "Be", "Be", "Be", "Be", "Te", "Te", "Te", "Te", "Be", "Be", "Be", "Be", "Te", "Te", "Te", "Te", "Be", "Be", "Be", "Be", "Te", "Te", "Te", "Te", "Be", "Be", "Be", "Be", "Te", "Te", "Te", "Te", "Be", "Be", "Be", "Be", "Te", "Te", "Te", "Te", "Be", "Be", "Be", "Be", "Te", "Te", "Te", "Te", "Be", "Be", "Be", "Be", "Te", "Te", "Te", "Te", "Be", "Be", "Be", "Be", "Te", "Te", "Te", "Te", "Ti", "Ti", "Ti", "Ti", "Al", "Al", "Al", "Al", "Al", "Al", "Al", "Al", "Ti", "Ti", "Ti", "Ti", "Al", "Al", "Al", "Al", "Ti", "Ti", "Ti", "Ti", "Al", "Al", "Al", "Al", "Ti", "Ti", "Ti", "Ti", "Al", "Al", "Al", "Al", "Ti", "Ti", "Ti", "Ti"], "cartesian_positions_angstrom": [[4.013, 6.0, -15.516], [8.015, 1.998, -15.516], [8.015, 6.0, -15.516], [4.013, 1.998, -15.516], [6.014, 3.999, -15.518], [2.012, 8.002, -15.518], [2.012, 3.999, -15.518], [6.014, 8.002, -15.518], [6.014, 6.0, -13.677], [2.012, 6.001, -13.677], [2.012, 1.998, -13.677], [6.014, 1.998, -13.677], [8.016, 4.0, -13.484], [4.013, 4.0, -13.484], [8.016, 8.002, -13.484], [4.013, 8.002, -13.484], [8.012, 6.001, -11.362], [4.009, 6.001, -11.362], [4.009, 1.998, -11.362], [8.011, 1.998, -11.362], [2.007, 6.001, -9.896], [6.01, 1.999, -9.897], [6.01, 6.001, -9.898], [2.007, 1.999, -9.897], [6.008, -0.003, -8.503], [2.005, 4.0, -8.503], [6.007, 4.001, -8.504], [2.004, 8.003, -8.502], [8.008, 4.001, -7.076], [4.006, -0.002, -7.075], [8.008, -0.002, -7.074], [4.006, 4.001, -7.075], [4.003, 6.002, -5.664], [4.003, 2.0, -5.665], [0.0, 6.002, -5.664], [0.001, 2.0, -5.665], [6.004, 2.001, -4.245], [6.004, 6.004, -4.245], [2.001, 2.001, -4.245], [2.001, 6.004, -4.245], [6.004, 4.002, -2.83], [6.004, 8.005, -2.83], [2.001, 4.002, -2.83], [2.001, 8.005, -2.83], [0.0, 0.0, -1.415], [0.0, 4.002, -1.415], [4.002, 0.0, -1.415], [4.002, 4.002, -1.415], [0.0, 2.001, 0.0], [0.0, 6.004, 0.0], [4.002, 2.001, 0.0], [4.002, 6.004, 0.0], [2.001, 6.004, 1.415], [2.001, 2.001, 1.415], [6.004, 6.004, 1.415], [6.004, 2.001, 1.415], [2.001, 8.005, 2.83], [2.001, 4.002, 2.83], [6.004, 8.005, 2.83], [6.004, 4.002, 2.83], [4.002, 4.002, 4.245], [4.002, 0.0, 4.245], [8.005, 4.002, 4.245], [8.005, 0.0, 4.245], [4.003, 6.004, 5.66], [4.002, 2.002, 5.66], [-0.001, 6.004, 5.66], [-0.0, 2.001, 5.66], [2.0, 6.004, 7.079], [6.003, 6.004, 7.081], [2.0, 2.002, 7.08], [6.003, 2.002, 7.08], [1.998, 8.005, 8.501], [6.002, 8.006, 8.502], [6.001, 4.003, 8.503], [1.999, 4.004, 8.502], [-0.003, 0.002, 9.91], [3.999, 4.004, 9.911], [8.002, 4.004, 9.91], [3.999, 0.002, 9.909], [8.0, 6.006, 11.371], [3.997, 2.003, 11.371], [3.997, 6.006, 11.371], [7.999, 2.004, 11.371], [1.995, 2.005, 13.518], [5.997, 6.008, 13.518], [1.994, 6.008, 13.518], [5.997, 2.005, 13.518], [3.995, 0.004, 13.768], [7.998, 4.006, 13.768], [7.998, 0.004, 13.768], [3.995, 4.006, 13.768], [1.994, 0.005, 15.604], [5.997, 4.007, 15.604], [5.997, 0.005, 15.604], [1.994, 4.007, 15.604], [7.998, 6.008, 15.717], [3.995, 2.006, 15.717], [7.998, 2.006, 15.717], [3.995, 6.008, 15.717], [3.995, 0.005, 17.651], [3.995, 4.008, 17.651], [7.998, 0.005, 17.651], [7.998, 4.008, 17.651], [1.994, 2.006, 17.696], [1.994, 6.009, 17.696], [5.996, 2.006, 17.696], [5.996, 6.009, 17.696], [1.994, 0.006, 19.657], [1.994, 4.008, 19.657], [5.996, 0.006, 19.657], [5.996, 4.008, 19.657], [7.998, 2.007, 19.655], [7.998, 6.009, 19.655], [3.995, 2.007, 19.655], [3.995, 6.009, 19.655], [7.998, 0.006, 21.646], [7.998, 4.008, 21.646], [3.995, 0.006, 21.646], [3.995, 4.008, 21.646], [5.996, 2.007, 21.632], [5.996, 6.01, 21.632], [1.994, 2.007, 21.632], [1.994, 6.01, 21.632]]}}, {"contact_face": "(001)", "contact_strains_percent": [0.7, 0.7], "area_angstrom2": 64.1, "formula": "Al24Be31Te36Ti31", "electron_barrier_eV": 1.51, "hole_barrier_eV": 0.9, "interface_energy_J_per_m2": 0.62, "rough_electron_barriers_at_the_semiconductors_upper_and_lower_faces_from_the_field_in_its_middle_eV": [0.78, 2.23], "k_mesh": [4, 4, 1], "largest_force_eV_per_angstrom": 0.074, "relaxation_settled": true, "thickest_mixed_layer_angstrom": 0.0, "contact_atoms": 55, "contact_atoms_over_3.6_angstrom_from_the_semiconductors": 40, "structure_from_the_learned_potential": {"lattice_angstrom": [[8.005, 0.0, 0.0], [0.0, 8.005, 0.0], [-1.993, -2.02, 38.746]], "species": ["Al", "Al", "Al", "Al", "Al", "Al", "Al", "Al", "Ti", "Ti", "Ti", "Ti", "Ti", "Ti", "Ti", "Te", "Te", "Te", "Te", "Be", "Be", "Be", "Te", "Te", "Te", "Te", "Be", "Be", "Be", "Be", "Te", "Te", "Te", "Te", "Be", "Be", "Be", "Be", "Te", "Te", "Te", "Te", "Be", "Be", "Be", "Be", "Te", "Te", "Te", "Te", "Be", "Be", "Be", "Be", "Te", "Te", "Te", "Te", "Be", "Be", "Be", "Be", "Te", "Te", "Te", "Te", "Be", "Be", "Be", "Be", "Te", "Te", "Te", "Te", "Be", "Be", "Be", "Be", "Te", "Te", "Te", "Te", "Ti", "Ti", "Ti", "Ti", "Ti", "Ti", "Ti", "Ti", "Al", "Al", "Al", "Al", "Al", "Al", "Al", "Al", "Ti", "Ti", "Ti", "Ti", "Ti", "Ti", "Ti", "Ti", "Al", "Al", "Al", "Al", "Al", "Al", "Al", "Al", "Ti", "Ti", "Ti", "Ti", "Ti", "Ti", "Ti", "Ti"], "cartesian_positions_angstrom": [[4.006, 6.023, -15.302], [3.998, 2.013, -15.293], [7.992, 6.014, -15.278], [8.003, 2.019, -15.273], [6.002, 0.012, -15.268], [1.998, 0.02, -15.268], [5.963, 4.023, -15.254], [2.03, 4.011, -15.255], [7.999, 4.006, -13.341], [4.004, 0.013, -13.324], [5.948, 2.04, -13.303], [8.005, 0.022, -13.319], [2.04, 5.995, -13.308], [2.058, 2.038, -13.28], [5.952, 5.994, -13.267], [3.978, 5.981, -11.359], [0.024, 6.005, -11.341], [7.987, 2.016, -11.282], [4.03, 1.976, -11.27], [2.039, 6.01, -9.865], [2.026, 2.008, -9.816], [5.954, 2.001, -9.533], [6.007, 4.117, -8.533], [6.008, 7.892, -8.535], [2.003, 8.004, -8.476], [2.005, 4.012, -8.474], [4.076, 0.009, -7.084], [7.935, 3.994, -7.08], [4.077, 3.997, -7.078], [7.936, 0.01, -7.081], [4.002, 6.005, -5.658], [4.002, 2.001, -5.656], [0.002, 6.003, -5.659], [0.002, 2.002, -5.655], [6.004, 2.001, -4.245], [6.004, 6.004, -4.245], [2.001, 2.001, -4.245], [2.001, 6.004, -4.245], [6.004, 4.002, -2.83], [6.004, 8.005, -2.83], [2.001, 4.002, -2.83], [2.001, 8.005, -2.83], [0.0, 0.0, -1.415], [0.0, 4.002, -1.415], [4.002, 0.0, -1.415], [4.002, 4.002, -1.415], [0.0, 2.001, 0.0], [0.0, 6.004, 0.0], [4.002, 2.001, 0.0], [4.002, 6.004, 0.0], [2.001, 6.004, 1.415], [2.001, 2.001, 1.415], [6.004, 6.004, 1.415], [6.004, 2.001, 1.415], [2.001, 8.005, 2.83], [2.001, 4.002, 2.83], [6.004, 8.005, 2.83], [6.004, 4.002, 2.83], [4.002, 4.002, 4.245], [4.002, 0.0, 4.245], [8.005, 4.002, 4.245], [8.005, 0.0, 4.245], [4.001, 6.002, 5.676], [4.002, 2.0, 5.676], [-0.001, 6.002, 5.676], [-0.001, 2.0, 5.676], [6.002, 2.002, 7.066], [6.002, 6.004, 7.066], [1.999, 6.004, 7.066], [1.999, 2.002, 7.065], [6.002, 4.002, 8.502], [6.002, -0.001, 8.502], [2.0, 4.001, 8.502], [2.0, -0.001, 8.502], [4.0, 0.001, 9.865], [-0.002, 4.003, 9.865], [4.0, 4.003, 9.865], [-0.002, 0.001, 9.865], [0.002, 6.002, 11.332], [4.004, 2.0, 11.333], [4.005, 6.002, 11.332], [0.003, 2.0, 11.333], [2.004, 2.0, 13.406], [6.007, 6.002, 13.406], [6.007, 2.0, 13.405], [2.004, 6.002, 13.405], [4.007, 4.0, 13.412], [0.005, 4.0, 13.412], [0.005, 8.002, 13.412], [4.007, -0.002, 13.412], [6.008, 4.0, 15.366], [6.008, -0.002, 15.366], [2.006, 4.002, 15.367], [2.006, -0.003, 15.366], [0.004, 2.0, 15.374], [4.007, 2.0, 15.374], [4.006, 6.002, 15.375], [0.005, 6.002, 15.375], [0.003, 8.0, 17.393], [6.009, 6.0, 17.402], [0.003, 3.999, 17.393], [6.009, 1.997, 17.402], [4.009, 8.0, 17.393], [2.006, 6.0, 17.407], [4.01, 3.999, 17.394], [2.006, 1.997, 17.401], [2.006, 8.0, 19.415], [-0.003, 6.0, 19.424], [2.004, 4.001, 19.415], [-0.001, 1.998, 19.417], [6.007, 7.999, 19.426], [4.014, 6.002, 19.423], [6.009, 4.002, 19.425], [4.012, 1.997, 19.416], [0.016, 8.015, 21.458], [6.009, 6.0, 21.46], [0.016, 3.983, 21.458], [6.008, 1.996, 21.442], [3.996, 8.016, 21.46], [2.007, 6.0, 21.417], [3.997, 3.983, 21.45], [2.006, 1.997, 21.41]]}, "structure_relaxed_in_r2scan": {"lattice_angstrom": [[8.005, 0.0, 0.0], [0.0, 8.005, 0.0], [-1.992, -2.022, 38.714]], "species": ["Al", "Al", "Al", "Al", "Al", "Al", "Al", "Al", "Ti", "Ti", "Ti", "Ti", "Ti", "Ti", "Ti", "Te", "Te", "Te", "Te", "Be", "Be", "Be", "Te", "Te", "Te", "Te", "Be", "Be", "Be", "Be", "Te", "Te", "Te", "Te", "Be", "Be", "Be", "Be", "Te", "Te", "Te", "Te", "Be", "Be", "Be", "Be", "Te", "Te", "Te", "Te", "Be", "Be", "Be", "Be", "Te", "Te", "Te", "Te", "Be", "Be", "Be", "Be", "Te", "Te", "Te", "Te", "Be", "Be", "Be", "Be", "Te", "Te", "Te", "Te", "Be", "Be", "Be", "Be", "Te", "Te", "Te", "Te", "Ti", "Ti", "Ti", "Ti", "Ti", "Ti", "Ti", "Ti", "Al", "Al", "Al", "Al", "Al", "Al", "Al", "Al", "Ti", "Ti", "Ti", "Ti", "Ti", "Ti", "Ti", "Ti", "Al", "Al", "Al", "Al", "Al", "Al", "Al", "Al", "Ti", "Ti", "Ti", "Ti", "Ti", "Ti", "Ti", "Ti"], "cartesian_positions_angstrom": [[4.003, 6.025, -15.318], [3.996, 2.017, -15.312], [7.996, 6.005, -15.272], [8.001, 2.035, -15.265], [5.987, 0.018, -15.27], [2.01, 0.022, -15.272], [5.979, 4.023, -15.264], [2.014, 4.013, -15.269], [8.003, 4.015, -13.315], [3.996, 0.01, -13.37], [5.885, 2.038, -13.309], [8.005, 0.029, -13.352], [2.089, 5.999, -13.326], [2.108, 2.036, -13.297], [5.902, 6.01, -13.305], [3.99, 5.987, -11.336], [0.022, 6.01, -11.36], [7.988, 2.016, -11.313], [4.029, 1.984, -11.25], [2.04, 6.014, -9.868], [2.018, 2.005, -9.81], [5.957, 1.992, -9.532], [6.008, 4.102, -8.519], [6.012, 7.892, -8.518], [1.995, 8.002, -8.467], [2.001, 4.015, -8.47], [4.07, 0.012, -7.082], [7.94, 3.99, -7.075], [4.071, 3.994, -7.078], [7.939, 0.012, -7.072], [4.002, 6.006, -5.657], [4.0, 2.002, -5.65], [0.001, 6.003, -5.654], [0.003, 2.002, -5.646], [6.004, 2.001, -4.245], [6.004, 6.004, -4.245], [2.001, 2.001, -4.245], [2.001, 6.004, -4.245], [6.004, 4.002, -2.83], [6.004, 8.005, -2.83], [2.001, 4.002, -2.83], [2.001, 8.005, -2.83], [0.0, 0.0, -1.415], [0.0, 4.002, -1.415], [4.002, 0.0, -1.415], [4.002, 4.002, -1.415], [0.0, 2.001, 0.0], [0.0, 6.004, 0.0], [4.002, 2.001, 0.0], [4.002, 6.004, 0.0], [2.001, 6.004, 1.415], [2.001, 2.001, 1.415], [6.004, 6.004, 1.415], [6.004, 2.001, 1.415], [2.001, 8.005, 2.83], [2.001, 4.002, 2.83], [6.004, 8.005, 2.83], [6.004, 4.002, 2.83], [4.002, 4.002, 4.245], [4.002, 0.0, 4.245], [8.005, 4.002, 4.245], [8.005, 0.0, 4.245], [4.003, 6.003, 5.673], [4.003, 2.001, 5.673], [0.0, 6.003, 5.673], [0.0, 2.001, 5.673], [6.004, 2.0, 7.077], [6.004, 6.003, 7.077], [2.001, 6.003, 7.077], [2.001, 2.0, 7.077], [6.004, 4.002, 8.51], [6.004, -0.001, 8.51], [2.002, 4.002, 8.51], [2.002, -0.001, 8.51], [4.003, -0.002, 9.898], [0.0, 4.001, 9.898], [4.003, 4.001, 9.898], [0.0, -0.002, 9.898], [0.002, 6.002, 11.358], [4.006, 1.999, 11.356], [4.005, 6.002, 11.358], [0.001, 1.999, 11.356], [2.004, 1.999, 13.43], [6.006, 6.001, 13.432], [6.007, 2.0, 13.434], [2.004, 6.001, 13.435], [4.003, 3.999, 13.46], [0.005, 4.0, 13.46], [0.005, 8.003, 13.461], [4.003, -0.001, 13.461], [6.007, 4.0, 15.354], [6.007, -0.001, 15.352], [2.004, 3.997, 15.358], [2.005, 0.001, 15.357], [0.006, 1.999, 15.379], [4.003, 1.999, 15.379], [4.005, 6.001, 15.376], [0.004, 6.001, 15.377], [-0.0, 7.998, 17.351], [6.007, 6.002, 17.363], [-0.001, 4.003, 17.355], [6.007, 1.998, 17.368], [4.009, 7.999, 17.351], [2.004, 6.002, 17.374], [4.01, 4.003, 17.355], [2.004, 1.998, 17.398], [2.005, 7.992, 19.393], [-0.016, 6.002, 19.4], [2.005, 4.011, 19.394], [-0.013, 1.997, 19.392], [6.007, 7.989, 19.404], [4.026, 6.003, 19.4], [6.007, 4.013, 19.405], [4.022, 1.996, 19.391], [0.015, 8.014, 21.461], [6.006, 6.003, 21.482], [0.014, 3.987, 21.458], [6.007, 1.996, 21.427], [3.994, 8.016, 21.461], [2.006, 6.003, 21.403], [3.997, 3.986, 21.452], [2.005, 1.997, 21.358]]}}, {"contact_face": "(001)", "contact_strains_percent": [0.7, 0.7], "area_angstrom2": 80.1, "formula": "Al30Be39Te47Ti40", "electron_barrier_eV": 1.71, "hole_barrier_eV": 0.69, "interface_energy_J_per_m2": 0.88, "rough_electron_barriers_at_the_semiconductors_upper_and_lower_faces_from_the_field_in_its_middle_eV": [1.65, 1.77], "k_mesh": [4, 4, 1], "largest_force_eV_per_angstrom": 0.071, "relaxation_settled": true, "thickest_mixed_layer_angstrom": 0.0, "contact_atoms": 70, "contact_atoms_over_3.6_angstrom_from_the_semiconductors": 50, "structure_from_the_learned_potential": {"lattice_angstrom": [[4.002, 8.005, 0.0], [-8.005, 4.002, 0.0], [-0.823, 5.169, 39.614]], "species": ["Al", "Al", "Al", "Al", "Al", "Al", "Al", "Al", "Al", "Al", "Ti", "Ti", "Ti", "Ti", "Ti", "Ti", "Ti", "Ti", "Ti", "Ti", "Te", "Te", "Te", "Te", "Te", "Te", "Be", "Be", "Be", "Be", "Te", "Te", "Te", "Te", "Te", "Be", "Be", "Be", "Be", "Be", "Te", "Te", "Te", "Te", "Te", "Be", "Be", "Be", "Be", "Be", "Te", "Te", "Te", "Te", "Te", "Be", "Be", "Be", "Be", "Be", "Te", "Te", "Te", "Te", "Te", "Be", "Be", "Be", "Be", "Be", "Te", "Te", "Te", "Te", "Te", "Be", "Be", "Be", "Be", "Be", "Te", "Te", "Te", "Te", "Te", "Be", "Be", "Be", "Be", "Be", "Te", "Te", "Te", "Te", "Te", "Be", "Be", "Be", "Be", "Te", "Te", "Te", "Te", "Te", "Te", "Be", "Ti", "Ti", "Ti", "Ti", "Ti", "Ti", "Ti", "Ti", "Ti", "Ti", "Al", "Al", "Al", "Al", "Al", "Al", "Al", "Al", "Al", "Al", "Ti", "Ti", "Ti", "Ti", "Ti", "Ti", "Ti", "Ti", "Ti", "Ti", "Al", "Al", "Al", "Al", "Al", "Al", "Al", "Al", "Al", "Al", "Ti", "Ti", "Ti", "Ti", "Ti", "Ti", "Ti", "Ti", "Ti", "Ti"], "cartesian_positions_angstrom": [[-5.814, 4.121, -15.837], [-2.952, 3.739, -15.779], [-0.632, 0.48, -15.762], [-5.397, 6.984, -15.75], [-0.174, 3.353, -15.75], [-2.2, 9.284, -15.735], [0.583, 8.846, -15.736], [-2.536, 6.546, -15.728], [2.968, 5.729, -15.696], [0.22, 6.112, -15.66], [-4.204, 5.337, -13.938], [0.998, 1.678, -13.878], [-4.602, 2.568, -13.906], [-3.368, 10.956, -13.815], [-1.822, 2.09, -13.871], [-3.811, 8.191, -13.715], [1.402, 4.466, -13.616], [-1.369, 4.845, -13.646], [1.829, 7.328, -13.581], [-0.984, 7.696, -13.588], [-5.682, 4.2, -11.992], [-2.995, 6.443, -11.84], [-0.248, 2.732, -11.745], [0.535, 9.388, -11.77], [0.288, 6.021, -11.519], [-4.171, 9.846, -11.41], [-1.898, 2.023, -9.937], [-2.467, 10.037, -9.597], [-1.799, 6.041, -9.829], [2.056, 5.968, -9.732], [-6.0, 7.92, -8.573], [-2.025, 4.011, -8.555], [2.08, 8.054, -8.5], [-6.057, 4.042, -8.474], [-1.948, 8.005, -8.474], [0.067, 4.008, -7.125], [-4.084, 7.997, -7.086], [-4.072, 3.982, -7.094], [-7.953, 3.992, -7.004], [0.061, 8.043, -7.053], [0.014, 10.016, -5.656], [-4.007, 5.992, -5.679], [-4.007, 9.981, -5.642], [-0.003, 2.025, -5.658], [0.004, 6.008, -5.687], [2.001, 6.004, -4.245], [-2.001, 2.001, -4.245], [-2.001, 6.004, -4.245], [-2.001, 10.006, -4.245], [-6.004, 6.004, -4.245], [2.001, 8.005, -2.83], [-2.001, 4.002, -2.83], [-2.001, 8.005, -2.83], [-6.004, 4.002, -2.83], [-6.004, 8.005, -2.83], [-4.002, 8.005, -1.415], [0.0, 0.0, -1.415], [0.0, 4.002, -1.415], [0.0, 8.005, -1.415], [-4.002, 4.002, -1.415], [-4.002, 10.006, 0.0], [0.0, 2.001, 0.0], [0.0, 6.004, 0.0], [0.0, 10.006, 0.0], [-4.002, 6.004, 0.0], [-2.001, 6.004, 1.415], [-2.001, 10.006, 1.415], [-6.004, 6.004, 1.415], [2.001, 6.004, 1.415], [-2.001, 2.001, 1.415], [-2.001, 8.005, 2.83], [-6.004, 4.002, 2.83], [-6.004, 8.005, 2.83], [2.001, 8.005, 2.83], [-2.001, 4.002, 2.83], [0.0, 4.002, 4.245], [0.0, 8.005, 4.245], [-4.002, 4.002, 4.245], [-4.002, 8.005, 4.245], [4.002, 8.005, 4.245], [-0.029, 6.0, 5.661], [-0.0, 9.997, 5.674], [-3.997, 6.013, 5.692], [-3.976, 9.992, 5.652], [-0.014, 2.015, 5.643], [-6.044, 6.059, 7.034], [-1.99, 1.936, 7.064], [2.005, 6.048, 7.006], [-1.991, 9.915, 7.106], [-1.996, 6.074, 7.148], [-6.011, 4.052, 8.451], [1.958, 7.966, 8.443], [1.935, 4.055, 8.491], [-2.03, 3.966, 8.539], [-1.925, 8.004, 8.64], [-4.014, 8.036, 9.764], [-4.061, 4.232, 9.81], [-4.046, 11.552, 9.566], [-0.039, 4.02, 9.907], [-3.947, 9.855, 11.346], [-4.108, 6.242, 11.547], [0.514, 2.447, 11.769], [-0.834, 5.626, 11.769], [-4.497, 2.954, 11.796], [1.674, 8.206, 11.964], [-0.77, 8.454, 12.157], [-5.804, 4.892, 13.594], [-5.447, 7.703, 13.623], [-2.938, 4.521, 13.671], [-2.266, 10.019, 13.675], [-2.535, 7.294, 13.678], [2.947, 6.505, 13.799], [-0.2, 4.074, 13.904], [-0.689, 1.287, 13.9], [0.22, 6.896, 13.948], [0.571, 9.706, 14.0], [-4.222, 6.097, 15.687], [-3.824, 8.861, 15.715], [-3.384, 11.674, 15.735], [1.048, 2.451, 15.751], [-4.66, 3.354, 15.75], [1.43, 5.248, 15.788], [-1.454, 5.704, 15.793], [-1.829, 2.932, 15.808], [-1.074, 8.503, 15.822], [1.807, 8.071, 15.858], [-2.23, 10.096, 17.81], [-2.638, 7.293, 17.806], [-3.03, 4.51, 17.806], [0.573, 9.712, 17.776], [3.0, 6.461, 17.804], [-5.406, 7.669, 17.805], [-5.813, 4.887, 17.806], [0.177, 6.884, 17.799], [-0.205, 4.083, 17.781], [-0.596, 1.278, 17.788], [-4.616, 3.284, 19.811], [-1.015, 8.488, 19.818], [-1.415, 5.689, 19.82], [-1.813, 2.885, 19.805], [-3.422, 11.691, 19.82], [-3.82, 8.886, 19.835], [-4.218, 6.09, 19.83], [1.788, 8.091, 19.813], [1.386, 5.285, 19.824], [0.982, 2.487, 19.821], [-2.194, 10.095, 21.833], [-2.618, 7.278, 21.861], [-3.031, 4.469, 21.831], [0.59, 9.704, 21.834], [3.005, 6.501, 21.856], [-5.424, 7.668, 21.854], [-5.816, 4.871, 21.833], [0.184, 6.904, 21.839], [-0.239, 4.078, 21.838], [-0.615, 1.292, 21.843]]}, "structure_relaxed_in_r2scan": {"lattice_angstrom": [[4.002, 8.005, 0.0], [-8.005, 4.002, 0.0], [-0.809, 5.157, 39.572]], "species": ["Al", "Al", "Al", "Al", "Al", "Al", "Al", "Al", "Al", "Al", "Ti", "Ti", "Ti", "Ti", "Ti", "Ti", "Ti", "Ti", "Ti", "Ti", "Te", "Te", "Te", "Te", "Te", "Te", "Be", "Be", "Be", "Be", "Te", "Te", "Te", "Te", "Te", "Be", "Be", "Be", "Be", "Be", "Te", "Te", "Te", "Te", "Te", "Be", "Be", "Be", "Be", "Be", "Te", "Te", "Te", "Te", "Te", "Be", "Be", "Be", "Be", "Be", "Te", "Te", "Te", "Te", "Te", "Be", "Be", "Be", "Be", "Be", "Te", "Te", "Te", "Te", "Te", "Be", "Be", "Be", "Be", "Be", "Te", "Te", "Te", "Te", "Te", "Be", "Be", "Be", "Be", "Be", "Te", "Te", "Te", "Te", "Te", "Be", "Be", "Be", "Be", "Te", "Te", "Te", "Te", "Te", "Te", "Be", "Ti", "Ti", "Ti", "Ti", "Ti", "Ti", "Ti", "Ti", "Ti", "Ti", "Al", "Al", "Al", "Al", "Al", "Al", "Al", "Al", "Al", "Al", "Ti", "Ti", "Ti", "Ti", "Ti", "Ti", "Ti", "Ti", "Ti", "Ti", "Al", "Al", "Al", "Al", "Al", "Al", "Al", "Al", "Al", "Al", "Ti", "Ti", "Ti", "Ti", "Ti", "Ti", "Ti", "Ti", "Ti", "Ti"], "cartesian_positions_angstrom": [[-5.833, 4.13, -15.813], [-2.97, 3.734, -15.764], [-0.652, 0.493, -15.747], [-5.42, 6.992, -15.734], [-0.195, 3.365, -15.741], [-2.218, 9.301, -15.723], [0.571, 8.856, -15.727], [-2.546, 6.551, -15.724], [2.946, 5.74, -15.691], [0.201, 6.116, -15.674], [-4.196, 5.353, -13.953], [0.972, 1.708, -13.89], [-4.625, 2.558, -13.915], [-3.41, 10.974, -13.807], [-1.841, 2.101, -13.857], [-3.814, 8.21, -13.736], [1.385, 4.484, -13.635], [-1.377, 4.848, -13.694], [1.781, 7.349, -13.619], [-1.012, 7.687, -13.64], [-5.689, 4.227, -12.009], [-3.01, 6.445, -11.845], [-0.25, 2.721, -11.72], [0.492, 9.4, -11.747], [0.287, 6.018, -11.503], [-4.114, 9.84, -11.379], [-1.901, 2.019, -9.936], [-2.418, 10.004, -9.598], [-1.772, 6.036, -9.852], [2.079, 5.963, -9.756], [-5.994, 7.922, -8.558], [-2.026, 4.013, -8.552], [2.081, 8.041, -8.499], [-6.049, 4.02, -8.46], [-1.939, 7.982, -8.453], [0.065, 4.006, -7.12], [-4.08, 7.994, -7.076], [-4.066, 3.979, -7.087], [-7.956, 3.985, -7.009], [0.068, 8.035, -7.05], [0.02, 10.014, -5.649], [-4.008, 5.989, -5.669], [-4.006, 9.983, -5.637], [-0.002, 2.018, -5.657], [0.007, 6.005, -5.677], [2.001, 6.004, -4.245], [-2.001, 2.001, -4.245], [-2.001, 6.004, -4.245], [-2.001, 10.006, -4.245], [-6.004, 6.004, -4.245], [2.001, 8.005, -2.83], [-2.001, 4.002, -2.83], [-2.001, 8.005, -2.83], [-6.004, 4.002, -2.83], [-6.004, 8.005, -2.83], [-4.002, 8.005, -1.415], [0.0, 0.0, -1.415], [0.0, 4.002, -1.415], [0.0, 8.005, -1.415], [-4.002, 4.002, -1.415], [-4.002, 10.006, 0.0], [0.0, 2.001, 0.0], [0.0, 6.004, 0.0], [0.0, 10.006, 0.0], [-4.002, 6.004, 0.0], [-2.001, 6.004, 1.415], [-2.001, 10.006, 1.415], [-6.004, 6.004, 1.415], [2.001, 6.004, 1.415], [-2.001, 2.001, 1.415], [-2.001, 8.005, 2.83], [-6.004, 4.002, 2.83], [-6.004, 8.005, 2.83], [2.001, 8.005, 2.83], [-2.001, 4.002, 2.83], [0.0, 4.002, 4.245], [0.0, 8.005, 4.245], [-4.002, 4.002, 4.245], [-4.002, 8.005, 4.245], [4.002, 8.005, 4.245], [-0.019, 6.004, 5.66], [0.003, 10.0, 5.665], [-3.995, 6.015, 5.68], [-3.98, 9.997, 5.647], [-0.012, 2.022, 5.64], [-6.036, 6.069, 7.03], [-1.99, 1.944, 7.065], [2.01, 6.051, 7.014], [-1.989, 9.93, 7.092], [-1.996, 6.069, 7.136], [-5.986, 4.073, 8.437], [1.976, 7.98, 8.441], [1.947, 4.065, 8.489], [-2.031, 3.973, 8.544], [-1.93, 8.015, 8.597], [-4.0, 8.085, 9.769], [-4.054, 4.274, 9.85], [-4.01, 11.626, 9.583], [-0.028, 4.015, 9.915], [-3.928, 9.925, 11.317], [-4.074, 6.296, 11.525], [0.511, 2.407, 11.758], [-0.812, 5.614, 11.754], [-4.505, 2.972, 11.82], [1.649, 8.2, 11.991], [-0.836, 8.473, 12.16], [-5.781, 4.872, 13.644], [-5.458, 7.648, 13.661], [-2.943, 4.489, 13.731], [-2.279, 10.005, 13.715], [-2.553, 7.262, 13.737], [2.942, 6.458, 13.8], [-0.212, 4.066, 13.892], [-0.677, 1.269, 13.915], [0.191, 6.896, 13.961], [0.556, 9.704, 14.017], [-4.227, 6.076, 15.72], [-3.836, 8.841, 15.729], [-3.395, 11.66, 15.73], [1.04, 2.448, 15.756], [-4.657, 3.335, 15.767], [1.416, 5.241, 15.778], [-1.453, 5.683, 15.802], [-1.824, 2.916, 15.805], [-1.08, 8.494, 15.818], [1.796, 8.056, 15.85], [-2.242, 10.087, 17.788], [-2.645, 7.28, 17.79], [-3.027, 4.495, 17.789], [0.567, 9.703, 17.756], [2.995, 6.453, 17.774], [-5.412, 7.669, 17.787], [-5.822, 4.879, 17.796], [0.177, 6.867, 17.768], [-0.204, 4.073, 17.756], [-0.595, 1.271, 17.745], [-4.622, 3.273, 19.803], [-1.018, 8.477, 19.802], [-1.414, 5.677, 19.812], [-1.812, 2.872, 19.794], [-3.434, 11.687, 19.811], [-3.828, 8.882, 19.827], [-4.222, 6.085, 19.817], [1.785, 8.085, 19.798], [1.385, 5.281, 19.825], [0.976, 2.484, 19.814], [-2.202, 10.087, 21.832], [-2.622, 7.269, 21.861], [-3.03, 4.461, 21.821], [0.587, 9.696, 21.821], [2.998, 6.508, 21.868], [-5.422, 7.663, 21.866], [-5.821, 4.869, 21.82], [0.173, 6.898, 21.854], [-0.243, 4.067, 21.856], [-0.624, 1.292, 21.858]]}}], "notes_on_the_results": {"notes": ["in cells 1, 2 and 3 the two interfaces together are rich in the semiconductor's anions, as the search could choose among a face's endings and add atoms; a real contact with fewer to draw on could have another barrier", "the search could add or remove atoms at the chemical potentials given, as if from a reservoir, and the interface energy includes what that gained; had the two crystals been their only source, with pure elements left over, the same cells would give 1.31 J/m², or less if those elements reacted in turn"]}, "run_times": ["structure search with the learned potential PET-MAD, 6 runs (87 to 156 atoms): 397 to 628 s each on 16 vCPUs (AMD EPYC, Intel Xeon).", "r²SCAN relaxation in our DFT code, 3 runs (122 to 156 atoms): 78 to 114 s each on 16 vCPUs (AMD EPYC, Intel Xeon).", "r²SCAN single point in our DFT code (124 atoms): 1,807 s on 16 vCPUs (Intel Xeon).", "r²SCAN single point in our DFT code, 2 runs (122 to 156 atoms): 115 to 278 s each on 16 vCPUs (AMD EPYC, Intel Xeon)."]}